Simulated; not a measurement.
{"formula": "Sc3Zn3Al", "space_group": "Imm2", "property": "plasma frequency and Fermi velocity", "method": {"name": "r²SCAN", "program": "The DFT code and BoltzTraP2 26.3.1", "known_error": "In our tests on 28 metals, its plasma frequencies missed the measured ones by 13% in the median and were mostly too high, most of all in the magnets Fe and FeSn, at 1.7 and 2.6 times the measured."}, "notes": ["BoltzTraP2 interpolated the bands from 282 irreducible k-points. The sums over the Fermi surface are at 300 K, without spin–orbit coupling. The plasma frequency is Drude's, unscreened. All electrons are taken to have one mean free path λ, which isn't calculated. Correlations that make electrons heavier are left out.", "These are the figures of the magnetic order that is given, and can change much with that order."], "caution": "The crystal's structure or ground state is in some doubt; see the notes after the results.", "structure": {"cell": {"a": 3.289, "b": 4.287, "c": 18.419}, "sites": [["Sc", "2a", 0, 0, 0], ["Sc", "2a", 0, 0, 0.3952], ["Sc", "2b", 0, 0.5, 0.1931], ["Zn", "2a", 0, 0, 0.5539], ["Zn", "2a", 0, 0, 0.8384], ["Zn", "2b", 0, 0.5, 0.6272], ["Al", "2b", 0, 0.5, 0.7632]], "relaxed_in": "r²SCAN", "starting_structure": "a calculated one from the Alexandria database"}, "values": {"plasma_frequency_eV": 3.86, "rms_fermi_velocity_1e5_m_per_s": 4.16, "resistivity_times_mean_free_path_1e-16_ohm_m2": 14.8, "lowest_plasma_frequency_eV": 2.87, "highest_plasma_frequency_eV": 4.92, "resistivity_times_mean_free_path_along_best_axis_1e-16_ohm_m2": 9.65, "resistivity_times_mean_free_path_along_worst_axis_1e-16_ohm_m2": 27.8, "spin_polarisation_of_current_percent": -8}, "ground_state": {"method": "r²SCAN", "program": "dft", "energy_above_hull_meV_per_atom": 50, "magnetic_order": "ferromagnetic", "kind_of_order_is_decided_in_this_method": false}, "notes_on_the_results": {"notes": ["The plasma frequency is 4.92 eV along a, 3.49 along b and 2.87 along c, with a root mean square of 3.86.", "The resistivity times λ is 9.65 × 10⁻¹⁶ Ω m² along a, 15.9 along b and 27.8 along c, with a harmonic mean of 14.8.", "The mean plasma frequency is 2.62 eV for the majority spin and 2.83 eV for the minority spin, which add in squares. In these sums the two spins have 0.37 and 0.24 states per eV and atom, with root-mean-square velocities of 3.63 and 4.87 × 10⁵ m/s. With one relaxation time, the current's spin polarisation is 8%, in favour of the minority spin.", "The remaining notes are on the crystal's structure and ground state.", "The magnetic order is undecided, since the lowest states are too close to rank with confidence. DFT often gives a metal weak moments that the real one lacks, so this one's may not be real."]}, "run_times": {"this_property": ["r²SCAN single point with band energies, 3 runs (7 atoms, 720 k-points, spin-polarised): from 29 s (bands at 120 k-points) to 41 s (bands at 320 k-points) on 16 vCPUs (AMD EPYC), summing to 1.8 min.", "BoltzTraP2, band interpolation and Boltzmann transport, 2 runs (7 atoms, 11 bands): 6 s (120 irreducible k-points) and 7 s (282 irreducible k-points) on 4 vCPUs (AMD EPYC).", "Together these used 30 vCPU-minutes."]}}